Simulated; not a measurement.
{"formula": "Ti5Mn3", "space_group": "P4/mmm", "property": "surface energy and work function", "of": {"face": "(1 0 0)", "terminations": ["Ti3Mn, with Ti2Mn2 at 1.51 Å beneath it as cut", "Ti2Mn2, with Ti3Mn at 1.51 Å beneath it as cut"]}, "method": {"name": "r²SCAN on a slab", "program": "dft", "known_error": "In our r²SCAN tests on four faces of Fe and Ni, work functions were 0.25 to 1.0 eV too low, and Fe's mean surface energy matched measurement; other magnets' are untested."}, "notes": ["The slab was started in the crystal's magnetic order, and no other was tried at the face.", "The surface stress is rough: in our test on one face of a metal, it went from 0.8 to 1.9 N/m with the mesh and the thickness.", "The moments are sizes, for each element's outermost atoms, however deep those lie. Each is within a sphere whose radius is about 0.4 of its atom's shortest bond, so a change in that bond at the face changes the value by that alone.", "The cut breaks 31.4 Ti–Mn (2.53 to 2.63 Å), 23.6 Ti–Ti (2.94 to 3.02 Å) and 7.9 Mn–Mn (3.02 Å) bonds per nm², for the two new faces together.", "The slab's two sides differ, so its energy and stress are their means, and any pair of numbers is in the order of the terminations.", "The slab is bare and stoichiometric. A learned potential (PET-OMat) chose its cut and starting positions, from which r²SCAN relaxed it, with its middle held. A reconstruction may have been missed, and no other thickness was tried.", "The remaining notes are on the crystal's structure and ground state.", "r²SCAN can give a metal moments that are too large, or that the real one lacks, and can choose the wrong order."], "structure": {"cell": {"a": 3.021, "c": 12.645}, "sites": [["Ti", "1a", 0, 0, 0], ["Ti", "2g", 0, 0, 0.2288], ["Ti", "2h", 0.5, 0.5, 0.3888], ["Mn", "1b", 0, 0, 0.5], ["Mn", "2h", 0.5, 0.5, 0.121]], "relaxed_in": "r²SCAN", "starting_structure": "a calculated one from the Alexandria database", "slab": {"atoms": 32, "thickness_A": 12.1, "surface_cell": {"a": 3.02, "b": 12.65, "gamma": 90.0}}}, "values": {"mean_surface_energy_J_per_m2": 1.71, "work_function_eV": [3.66, 3.7], "mean_tensile_surface_stress_averaged_over_directions_N_per_m": 2.3, "outer_atoms_move_out_from_slab_middle_A": [{"Ti": -0.13, "Mn": 0.19}, {"Ti": -0.11, "Mn": 0.17}], "moment_within_spheres_of_topmost_atoms_μB": [{"Ti": 0.58, "Mn": 4.09}, {"Ti": 0.65, "Mn": 4.03}], "their_moment_within_spheres_in_the_crystal_μB": [{"Ti": 0.66, "Mn": 0.65}, {"Ti": 0.62, "Mn": 1.28}]}, "ground_state": {"method": "r²SCAN", "program": "dft", "energy_above_hull_meV_per_atom": 24, "magnetic_order": "ferrimagnetic"}, "run_times": {"this_property": ["The learned potential PET-OMat, first guess at the structure, which DFT may not use (8 atoms): 13 s on 4 vCPUs (Intel Xeon).", "The learned potential PET-OMat, screening and relaxations of candidate slabs, 3 runs (at most 96 atoms): from 33 s (1 face) to 2.7 min (15 faces) on 16 vCPUs (AMD EPYC), summing to 4.2 min.", "r²SCAN relaxation in a fixed cell, 5 runs (spin-polarised, cell with vacuum): from 22 s (8 atoms, 144 k-points, 4 steps) to 10 min (64 atoms, 24 k-points, 9 steps) on 16 vCPUs, summing to 23 min.", "r²SCAN single point (8 atoms, 324 k-points, spin-polarised, cell with vacuum): 71 s on 4 vCPUs (Intel Xeon).", "r²SCAN single point, 8 runs (spin-polarised): from 23 s (8 atoms, 1,944 k-points) to 5.7 min (64 atoms, 54 k-points, cell with vacuum) on 16 vCPUs, summing to 15 min.", "Together these used 11 vCPU-hours.", "These runs were for 5 cuts of its faces together."]}}